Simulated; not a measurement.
{"formula": "Ba3Pb2(BO3)3Cl", "space_group": "C222_1", "property": "large polarons", "method": {"name": "r²SCAN, by Fröhlich's model and Feynman's solution of it, from the band masses, the Born charges and the vibrations at Γ", "program": "dft", "known_error": "In our tests on six simple semiconductors and halides, the electrons' coupling lay within 20% of the value that follows from measurements in five (listed by Devreese, arXiv:cond-mat/0004497) and was half of it in CuCl (whose measured phonon we took from memory), and holes, edges of d or f bands and compounds of Pb, Bi or Po weren't tested."}, "notes": ["Spin–orbit coupling is left out. Where an edge is made of the levels of Pb, other than s levels, it can change that carrier's mass severalfold, and the other values change with the mass.", "Masses are in electron masses, at the polar phonons' energy from each band edge, and α is the Fröhlich coupling. The model leaves out short-range forces, which can trap a carrier whatever its α.", "The remaining notes are on the crystal's structure and ground state.", "The gap in r²SCAN is typically 20 to 30% too narrow, by our tests.", "With spin–orbit coupling a gap in r²SCAN is usually too narrow, so it needn't be nearer the real one than the gap without."], "structure": {"cell": {"a": 10.508, "b": 14.358, "c": 7.968}, "sites": [["Ba", "4a", 0.2347, 0, 0], ["Ba", "4b", 0, 0.3484, 0.25], ["Ba", "4b", 0, 0.6437, 0.25], ["Pb", "8c", 0.1468, 0.1206, 0.4227], ["B", "4a", 0.6241, 0, 0], ["B", "8c", 0.2093, 0.2166, 0.0429], ["O", "4a", 0.493, 0, 0], ["O", "8c", 0.1331, 0.1623, 0.1448], ["O", "8c", 0.163, 0.3016, 0.9888], ["O", "8c", 0.1714, 0.3129, 0.4953], ["O", "8c", 0.1883, 0.4917, 0.8482], ["Cl", "4b", 0, 0.9421, 0.25]], "relaxed_in": "r²SCAN", "starting_structure": "a measured one from the Crystallography Open Database"}, "values": {"electron_frohlich_coupling": 5.9, "electron_polaron_binding_meV": null, "electron_polaron_mass_m_e": null, "hole_frohlich_coupling": 4.32, "hole_polaron_binding_meV": 186, "hole_polaron_mass_m_e": 3.2, "mean_longitudinal_polar_phonon_meV": 40}, "ground_state": {"method": "r²SCAN", "program": "dft", "energy_above_hull_meV_per_atom": 0, "magnetic_order": "none"}, "notes_on_the_results": {"notes": ["ε∞ is 3.57 and ε₀ is 14.7, and 1/ε∞ − 1/ε₀, as a mean over directions, is 0.211. The longitudinal polar modes that screen most lie between 24 and 158 meV. One mean stands for them only roughly.", "Electrons, at Γ: the conductivity mass is 1.8, and α uses ⟨√m⟩² = 2.1. Summed over the polar modes, α is 5.90, and with a mean phonon of 41 meV the length √(ħ/2mω) is 6.6 Å. The polaron is bound by 270 meV, and its mass is 27. With the band's anisotropy, the coupling is taken to add to the polaron's mass as α = 7.02 would in a round band. By direction and band, the masses run from about 0.98 to 4.8 or more, so one mass stands for them only roughly. The polaron's binding and mass count as no value, since so strongly coupled a carrier may well trap itself and hop, which a large polaron's model doesn't describe.", "Holes, at Γ: the conductivity mass is 1.1, and α uses ⟨√m⟩² = 1.1. Summed over the polar modes, α is 4.32, and with a mean phonon of 40 meV the length √(ħ/2mω) is 9.3 Å. The polaron is bound by 186 meV, and its mass is 3.2."]}, "run_times": {"this_property": ["r²SCAN DFPT Γ-point phonons, permittivity and Born charges with their ground state (36 atoms, 3×3×3 k-mesh, further k-points of its own for the field's response): 3.0 min on 16 vCPUs (Intel Xeon).", "r²SCAN single point with band energies (36 atoms, 3×3×3 k-mesh, bands at 56 k-points): 70 s on 16 vCPUs (Intel Xeon).", "Together these used 67 vCPU-minutes."]}}